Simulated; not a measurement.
{"film": "amorphous In–Ga–Zn oxide (In:Ga:Zn = 3:1:1)", "defect": "one added F", "series": "Added F atoms in amorphous In–Ga–Zn oxide (In:Ga:Zn = 3:1:1), from site to site", "method": "Plane-wave PAW DFT in our DFT code, at the one k-point (¼, ¼, ¼) and at the film's own fixed lattice. r²SCAN found the structures, with the middle of a smooth cutoff at 330 eV in the searches and then at 540 eV. HSE06, DD-PBE0 and HISS are single points at those structures, at 510 eV. DD-PBE0 has 1/ε∞ = 0.26 of exact exchange, by the film's calculated ε∞, and HISS is a double range-separated hybrid. An even number of electrons was relaxed without spin, and then tested for a lower magnetic state in r²SCAN, but not in the hybrids. \"HSE06, relaxed\" is no single point, but has each structure converged again in HSE06. At each charge DFT relaxed starting structures about the site. Where a first round of those gave a form of the wanted sort, with an even number of electrons, a learned potential proposed more. The lowest form of that sort was taken, which needn't be the lowest in the cell. Where hops were searched, it then settled, step by step, into any lower minimum that it reaches with its charge kept, either over less than 0.2 eV or, if that minimum is no hop away, by a way no higher than its lowest hop. The film wasn't annealed about it. Only the ion F⁻ was searched, between the film's atoms or in the place of an O that it pushes out. The first starts lay within about 3.5 Å of the chosen O, and were followed wherever they relaxed to. A formation energy has the Fermi level at the same method's conduction edge, counts F from ½F₂ at rest, and has Kumagai and Oba's correction for a charge's images. The edges are from a 2×2×2 mesh through Γ. Electrons that spread over more than a quarter of the atoms are the band's, and give no value. Atoms' charges and spins, lengths and harmonic wavenumbers are r²SCAN's, the last with all but the defect's own atoms held. A free energy adds the ideal gases, those atoms' modes and an O₂'s spin states, less the chosen O's three modes for each O of the film that those atoms include or replace, and no other change in the film's vibrations or edges. To see whether the glass itself had relaxed, each of r²SCAN's forms was undone and relaxed, which can miss a gain. A form one hop away wasn't, and may include one. It's the end of a hop that was recorded, and others may end lower. In, Ga and Zn count as bonded to O, F or N within 2.65, 2.35 and 2.5 Å, and to Cl within 0.35 more. Two anions are bonded within 2.1 Å, or 2.3 with Cl. A metal's count of O leaves out an added O₂. Its bond to O is broken or made if it passes that length by 0.15 Å on both sides. Coordinates are in Å from the middle of the defect's anions, or from the O that has most of a lone hole, as are a form's distances to the chosen site and to other forms. The film's change leaves out any atom that is added or taken out, with its bonds.", "film's_making": "The film is modelled by 8 cubic, periodic and stoichiometric cells of 168 atoms, with no surface and no hydrogen of their own. A learned potential cooled each from a melt, at 10 K/ps from 1,900 to 700 K, at no pressure. r²SCAN relaxed the cells to zero pressure, though a cube keeps a shear stress of about 1 GPa, and aged them: it put a vacancy (neutral, and +2) or a proton at each O, or a hydride beside each metal atom, relaxed, undid that and relaxed again, and kept any form that was over 0.04 eV lower with no O–O or metal–metal bond. A wider search can still find lower ones. A sputtered or ALD film isn't made so, and its structure may differ.", "known_errors": "At 30 sites of ten such defects in three compositions, r²SCAN's search was repeated with up to twice the starts and other random shakes. Of their 55 forms, 51 kept their energy within 0.05 eV. The other four differed by 0.3 to 0.5 eV (20 to 35% of r²SCAN's mean gap), two each way, so a search can miss a lower form. In cells four times as large, relaxed again in r²SCAN at the lower cutoff and with no new search, 55 formation energies moved by 0.13 eV, and 39 levels by 0.12 (root mean squares; both about 9% of that gap). Those of charged added O, of two holes and of two trapped electrons moved by up to 0.5. At the same structures, 16 r²SCAN levels differed in VASP by 0.04 eV, and 47 formation energies by 0.08 (root mean squares; 3 and 6% of that gap).", "lab_check": "No energy or level of this defect in an amorphous film was compared with a measurement, so those and their trends with composition are unchecked. In crystals, the enthalpies of making ZnF₂ and GaF₃ from their metals' oxides and F₂, with O₂ given off, were compared with measured ones, at 298 K and with r²SCAN's harmonic modes. HSE06's were 2.5% off (0.05 eV for each F; a root mean square), within our bar of 0.2 eV, r²SCAN's and DD-PBE0's 3%, and HISS's 6%. HSE06's gap of amorphous InGaZnO₄ is 21% under measured ones, and DD-PBE0's and HISS's are 8 to 9% over.", "cell": {"atoms": "In42 Ga14 Zn14 O98", "side_Å": 13.04, "film's_density_g/cm³": 6.27}, "site": "cell 6, site 71, an O that was chosen at random, apart from its cell's others", "cell's_gap_eV": {"r²SCAN": 1.22, "HSE06": 2.29, "DD-PBE0": 3.08, "HISS": 3.23, "HSE06, relaxed": 2.36}, "calculated_static_permittivity_in_the_correction": 13.9, "charges": [{"charge": "−1", "starting_structures": "54", "it_is": "a fluoride ion", "its_anions": [{"atom": "F", "its_metals_(and_how_many_O_each_has)": "In at 2.24 Å (5 O), In at 2.43 Å (6 O), In at 2.49 Å (4 O)", "Bader_charge_e": -0.82}], "from_the_chosen_site_Å": 4.72, "film's_change": {"furthest_move": "O by 0.89 Å", "move_over_0.5_Å": "1 O", "bonds_broken": "1 Ga–O"}, "atoms_within_3.5_Å_xyz": "F 0.00 0.00 0.00; In -2.02 0.76 0.59; In 2.18 1.07 -0.06; In 0.33 -1.05 2.23; O 1.78 0.31 1.93; O 0.87 2.06 -1.62; O -1.68 -0.66 2.16; O -0.27 -2.58 -1.67; In 1.37 -1.50 -2.37; O -3.04 -0.48 -0.69; O -1.13 2.30 1.84; O 0.57 -2.86 1.31; O 2.81 -0.27 -1.56; O -2.15 2.28 -0.98; O 1.73 2.82 1.00; In 0.84 2.08 2.67", "its_own_atoms'_wavenumbers_cm⁻¹": [270, 234, 193], "formation_energy_eV": {"r²SCAN": -2.94, "HSE06": -2.91, "DD-PBE0": -3.28, "HISS": -3.58, "HSE06, relaxed": -2.97}, "of_which_the_images'_correction_in_r²SCAN_eV": 0.05, "to_add_for_a_free_energy_eV": {"against": "1 bar of F₂", "100 °C": 0.31, "250 °C": 0.42}}], "note_on_the_runs": "A run of rough relaxations has up to four, with the time of all and the steps of the longest.", "run_times": ["rough r²SCAN relaxations of a search, in our DFT code, 16 runs (168 to 169 atoms): 101 to 1,361 s each on 4 vCPUs (AMD EPYC, Intel Xeon).", "relaxations with a learned potential, and not DFT (169 atoms): 7 s on one shared H100.", "r²SCAN relaxation and single point, in our DFT code, 3 runs (168 to 169 atoms): 227 to 656 s each on 8 vCPUs (AMD EPYC, Intel Xeon).", "single points in HSE06, DD-PBE0, HISS, with the search for lower states, in our DFT code (169 atoms): 40 s on one H100.", "HSE06 relaxation and single point, in our DFT code (169 atoms): 27 s on one H100.", "r²SCAN force constants by finite differences, in our DFT code, 2 runs (168 to 169 atoms): 192 to 209 s each on 8 vCPUs (AMD EPYC).", "the molecule F₂ in each method, with its modes, in our DFT code (2 atoms): 148 s on 8 vCPUs (AMD EPYC).", "rough r²SCAN relaxations of a search, in our DFT code (168 atoms): 49 s on 8 vCPUs (AMD EPYC).", "single points in HSE06, DD-PBE0, HISS, with the search for lower states, in our DFT code (168 atoms): 42 s on one H200.", "HSE06 relaxation and single point, in our DFT code (168 atoms): 29 s on one H200.", "single points in r²SCAN, HSE06, DD-PBE0, HISS, with the search for lower states, in our DFT code (168 atoms): 120 s on one H200.", "single points in HSE06, with the search for lower states, in our DFT code (168 atoms): 41 s on one H200."]}